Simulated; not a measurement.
{"formula": "TiMn3Pt12", "space_group": "P4/mmm", "property": "orbital make-up of the electronic states", "method": {"name": "r²SCAN, with Löwdin's projections of the states", "program": "our DFT code", "known_error": "In our tests on 61 crystals, our DFT code and VASP agreed within 0.05 eV on a centre and 1 point on a share nine times in ten, but another choice of orbitals often changes a share by 10 to 60% of itself, and typically moves a centre by 0.1 eV, or by 0.3 for an early metal's d and 0.7 for a metal's p."}, "notes": ["Our DFT code projects the states on free atoms' orbitals, made orthogonal by Löwdin's method, and our own script averages over energy, so counts and shares are approximate.", "A shell's centre is the mean energy of the middle 80% of its filled states, over all its element's atoms, and its marks are the means around their 10% and 90% points. Its count includes its share of the bonds, so a formally empty shell has one too.", "Energies are from the Fermi level, and states are counted down to −12 eV, or −17 for Ti 3d. A shell may have gaps between its marks, so its centre is a mean and needn't be a level. Weight in a distant band can pull a mark far out, and the centre too.", "Densities of states are of both spins, and are converged to about 5%, except beside narrow peaks and in dips. Those at the Fermi level are averaged over about 0.1 eV, so beside a steep edge they take in its tail.", "The rest of the states lies in shells that aren't named, such as most elements' outer s, or in no orbital, as between the atoms. Most metals' empty p shells aren't projected on, so their neighbours' counts and shares take in part of that weight.", "These states are calculated without spin–orbit coupling, which would split Pt 5d.", "The remaining notes are on the crystal's structure and ground state.", "r²SCAN can give a metal moments that are too large, or that the real one lacks, and can choose the wrong order."], "structure": {"cell": {"a": 3.914, "c": 15.642}, "sites": [["Ti", "1a", 0, 0, 0], ["Mn", "1b", 0, 0, 0.5], ["Mn", "2g", 0, 0, 0.252], ["Pt", "1c", 0.5, 0.5, 0], ["Pt", "1d", 0.5, 0.5, 0.5], ["Pt", "2h", 0.5, 0.5, 0.2493], ["Pt", "4i", 0, 0.5, 0.1231], ["Pt", "4i", 0, 0.5, 0.3752]], "relaxed_in": "r²SCAN", "starting_structure": "a calculated one from the Alexandria database"}, "values": {"filled_shells": {"Ti 3d": {"electrons_per_atom": 2.8, "centre_eV": -3.08, "lower_mark_eV": -6.2, "upper_mark_eV": -0.7}, "Mn 3d": {"electrons_per_atom": 5.5, "centre_eV": -2.9, "lower_mark_eV": -5.2, "upper_mark_eV": -1.0}, "Pt 5d": {"electrons_per_atom": 9.0, "centre_eV": -3.56, "lower_mark_eV": -6.0, "upper_mark_eV": -1.0}}, "states_at_the_fermi_level_per_eV_per_atom": 0.72, "mean_states_per_eV_per_atom_in_ranges_from_the_fermi_level": {"−1.5 to 0 eV": 0.95, "−0.3 to 0 eV": 0.69, "0 to 0.3 eV": 0.63, "0 to 1.5 eV": 0.49}, "shares_at_the_fermi_level_percent": {"Pt 5d": 80, "Mn 3d": 5, "Ti 3d": 4, "the rest": 11}, "states_at_the_fermi_level_per_eV_per_atom_of_its_element": {"Ti 3d": 0.41, "Mn 3d": 0.2, "Pt 5d": 0.77}}, "ground_state": {"method": "r²SCAN", "program": "our DFT code", "energy_above_hull_meV_per_atom": 3, "magnetic_order": "ferromagnetic"}, "notes_on_the_results": {"notes": ["Within 1.5 eV of the Fermi level the density of states, per eV and atom and averaged over about 0.1 eV, is highest (1.31) at −0.90 eV. Within 1.5 eV of the Fermi level it is lowest (0.21) at +0.75 eV."]}, "run_times": {"this_property": ["Our DFT code, r²SCAN single point with density of states (16 atoms, 243 k-points, 1,445-point k-mesh for the density of states, spin-polarised): 66 s on 16 vCPUs (AMD EPYC)."]}}